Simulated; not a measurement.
{"formula": "C9H10Br2O", "space_group": "P-1", "property": "refractive index and optical absorption", "method": {"name": "r²SCAN+rVV10 by independent particles, moved to HSE06's gap, without excitons, local fields, phonons or spin–orbit coupling", "program": "dft", "known_error": "In our tests on three crystals of molecules or rare-gas atoms the refractive index was 6 to 9% too high, partly because their relaxed cells are denser than the measured ones."}, "notes": ["Local fields, which are strong in a molecule or a molecular ion, would lower the index most along its bonds, and can halve the birefringence, though they hardly changed a carbonate's.", "The onsets rest on HSE06's gap, which is too narrow in such crystals, and leave out excitons, which lower a real edge and so take back much of that error, or reverse it. In our two tests, that gap lay 0.3 and 0.4 eV above the measured edge of absorption.", "Coordinates of k are in the reciprocal axes of the conventional cell.", "The remaining notes are on the crystal's structure and ground state.", "In a crystal of molecules, the gap in r²SCAN+rVV10 was typically 35 to 45% narrower than by G₀W₀ in our tests."], "structure": {"cell": {"a": 7.303, "b": 8.693, "c": 8.778, "alpha": 67.32, "beta": 76.47, "gamma": 67.85}, "sites": [["C", "2i", 0.0115, 0.3456, 0.3529], ["C", "2i", 0.0958, 0.2121, 0.1284], ["C", "2i", 0.1096, 0.1957, 0.2898], ["C", "2i", 0.1896, 0.0733, 0.0669], ["C", "2i", 0.2251, 0.0346, 0.394], ["C", "2i", 0.2536, 0.0122, 0.566], ["C", "2i", 0.3004, 0.9127, 0.171], ["C", "2i", 0.3168, 0.8949, 0.3331], ["C", "2i", 0.3957, 0.7832, 0.9585], ["H", "2i", 0.0113, 0.6913, 0.513], ["H", "2i", 0.0086, 0.3364, 0.0482], ["H", "2i", 0.1125, 0.0321, 0.6451], ["H", "2i", 0.176, 0.092, 0.9403], ["H", "2i", 0.2447, 0.8118, 0.9331], ["H", "2i", 0.3203, 0.1065, 0.5644], ["H", "2i", 0.3508, 0.8798, 0.6239], ["H", "2i", 0.4052, 0.769, 0.4108], ["H", "2i", 0.4579, 0.8853, 0.872], ["H", "2i", 0.4891, 0.6564, 0.9462], ["O", "2i", 0.3982, 0.7679, 0.1258], ["Br", "2i", 0.1835, 0.4985, 0.2892], ["Br", "2i", 0.2488, 0.5066, 0.7224]], "relaxed_in": "r²SCAN+rVV10", "starting_structure": "a measured one from the Crystallography Open Database"}, "values": {"refractive_index_at_long_wavelengths": 1.8, "electronic_permittivity": 3.23, "refractive_index_at_589_nm": 1.85, "refractive_index_at_589_nm_by_polarisation": {"at 37° from a": 1.7, "at 39° from c": 1.84, "at 25° from b": 1.99}, "birefringence_at_long_wavelengths": 0.241, "birefringence_at_589_nm": 0.289, "abbe_number": 21, "onset_of_direct_absorption_at_1_per_μm_eV": 4.1, "onset_above_band_gap_eV": 0.08, "onset_of_direct_absorption_at_10_per_μm_eV": 4.31, "direct_absorption_at_589_nm_per_μm": 0, "efficiency_of_an_ideal_solar_cell_0.5_μm_thick_by_direct_absorption_percent": 0.0}, "ground_state": {"method": "r²SCAN+rVV10", "program": "dft", "energy_above_hull_meV_per_atom": 173, "magnetic_order": "none"}, "notes_on_the_results": {"notes": ["Every transition is moved up by 0.82 eV, which makes the least direct gap 4.10 eV, as in HSE06. The band gap in HSE06 is 4.02 eV, and without phonons nothing is absorbed between the two.", "The transition across r²SCAN+rVV10's least direct gap, at a point near k = (0.01, 0.03, −0.32), is weak: its Kane energy 2|p|²/m is 0.56 eV, as a mean over polarisations. The first transition at that point whose mean Kane energy is 1 eV or more lies 1.12 eV higher.", "Some polarisation reaches 1 per μm at 4.10 eV, and at 4.52 eV all of them do, a spread of 0.42 eV. The first polarisation lies at 27° from b and the last at 31° from a, 83° apart.", "Up to 11 eV, the mean ε₂, smoothed by 0.1 eV, has 5 peaks, of which the lowest in energy and the most prominent are 2.9 at 4.5 eV, 3.3 at 5.4 eV, 2.6 at 6.2 eV and 3.5 at 9.6 eV."]}, "run_times": {"this_property": ["HSE06 single point with band energies (44 atoms, 12 k-points, bands at 7 k-points): 23 s on 16 vCPUs (AMD EPYC).", "r²SCAN+rVV10 single point with independent-particle optics (44 atoms, 36 k-points, 178 bands, k·p interpolation between the k-points): 21 s on 16 vCPUs (AMD EPYC).", "r²SCAN+rVV10 single point with independent-particle optics (44 atoms, 36 k-points, 1 k-point for the optics, 64 empty bands): 25 s on 16 vCPUs (AMD EPYC).", "Together these used 18 vCPU-minutes."]}}